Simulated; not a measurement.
{"formula": "Tm4RhIn", "space_group": "F-43m", "property": "orbital make-up of the electronic states", "method": {"name": "r²SCAN, with Löwdin's projections of the states", "program": "our DFT code", "known_error": "In our tests on 61 crystals, our DFT code and VASP agreed within 0.05 eV on a centre and 1 point on a share nine times in ten, but another choice of orbitals often changes a share by 10 to 60% of itself, and typically moves a centre by 0.1 eV, or by 0.3 for an early metal's d and 0.7 for a metal's p."}, "notes": ["Our DFT code projects the states on free atoms' orbitals, made orthogonal by Löwdin's method, and our own script averages over energy, so counts and shares are approximate.", "A shell's centre is the mean energy of the middle 80% of its filled states, over all its element's atoms, and its marks are the means around their 10% and 90% points. Its count includes its share of the bonds, so a formally empty shell has one too.", "Energies are from the Fermi level, and states are counted down to −12 eV, or −17 for Tm 5d, In 5s and In 5p. A shell may have gaps between its marks, so its centre is a mean and needn't be a level. Weight in a distant band can pull a mark far out, and the centre too.", "Densities of states are of both spins, and are converged to about 5%, except beside narrow peaks and in dips. Those at the Fermi level are averaged over about 0.1 eV, so beside a steep edge they take in its tail.", "The rest of the states lies in shells that aren't named, such as most elements' outer s, or in no orbital, as between the atoms. Most metals' empty p shells aren't projected on, so their neighbours' counts and shares take in part of that weight.", "The d shell of Tm is wide enough to take in part of the neighbours' states, so its weight in the filled states and at the Fermi level can be too high.", "These states are calculated without spin–orbit coupling, which would split In 5p.", "The remaining notes are on the crystal's structure and ground state.", "Tm is calculated as trivalent, with its 4f electrons held in the core, so their moment and levels are left out. Its PAW file is pslibrary's, regenerated with an added f projector that was set by agreement with VASP."], "values": {"filled_shells": {"Tm 5d": {"electrons_per_atom": 2.0, "centre_eV": -1.76, "lower_mark_eV": -3.8, "upper_mark_eV": -0.3}, "Rh 4d": {"electrons_per_atom": 8.4, "centre_eV": -2.84, "lower_mark_eV": -3.5, "upper_mark_eV": -2.0}, "In 5s": {"electrons_per_atom": 1.1, "centre_eV": -5.95, "lower_mark_eV": -8.0, "upper_mark_eV": -2.9}, "In 5p": {"electrons_per_atom": 2.4, "centre_eV": -2.35, "lower_mark_eV": -5.7, "upper_mark_eV": -0.5}}, "states_at_the_fermi_level_per_eV_per_atom": 0.39, "mean_states_per_eV_per_atom_in_ranges_from_the_fermi_level": {"−1.5 to 0 eV": 0.68, "−0.3 to 0 eV": 0.49, "0 to 0.3 eV": 0.73, "0 to 1.5 eV": 0.8}, "shares_at_the_fermi_level_percent": {"Tm 5d": 75, "In 5p": 7, "Rh 4d": 5, "the rest": 13}, "states_at_the_fermi_level_per_eV_per_atom_of_its_element": {"Tm 5d": 0.43, "Rh 4d": 0.11, "In 5s": 0.006, "In 5p": 0.17}}, "structure": {"cell": {"a": 13.387}, "sites": [["Tm", "16e", 0.0992, 0.0992, 0.0992], ["Tm", "24f", 0.3114, 0, 0], ["Tm", "24g", 0.5606, 0.25, 0.25], ["Rh", "16e", 0.8922, 0.8922, 0.8922], ["In", "16e", 0.3332, 0.3332, 0.3332]], "relaxed_in": "r²SCAN", "starting_structure": "a calculated one from the Materials Project"}, "ground_state": {"method": "r²SCAN", "program": "our DFT code", "energy_above_hull_meV_per_atom": 0, "magnetic_order_without_4f_moments": "none"}, "notes_on_the_results": {"notes": ["Within 1.5 eV of the Fermi level the density of states, per eV and atom and averaged over about 0.1 eV, is highest (1.08) at +1.00 eV. It stays above half of that from +0.08 to +1.13 eV. Within 1.5 eV of the Fermi level it is lowest (0.39) at the Fermi level."]}, "run_times": {"this_property": ["Our DFT code, r²SCAN single point with density of states (24 atoms, 5×5×5 k-mesh, 9×9×9 k-mesh for the density of states): 94 s on 16 vCPUs (AMD EPYC)."]}}